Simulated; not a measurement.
{"formula": "Cu3TeS2", "space_group": "C2/m", "property": "electric field gradients and quadrupole couplings", "method": {"name": "r²SCAN", "program": "dft", "known_error": "In our tests on 74 crystals, 83 quadrupole couplings of various elements lay typically 10% from the measured ones, and within 25% four times in five, though small ones can be far off."}, "notes": ["The gradients are for atoms at rest. Vzz is the tensor's principal value of largest size. A coupling is the size of eQVzz/h, for the isotope's tabulated quadrupole moment Q (Stone, IAEA, INDC(NDS)-0833, 2021). A site's number counts its element's sites in the structure's order.", "Spin–orbit coupling is left out, which can move the gradients at and beside Te. In our tests it moved some heavy elements' by next to nothing, and Bi's in Bi₂Se₃ by over half."], "caution": "Some of these results are doubtful; see the notes after them.", "structure": {"cell": {"a": 20.354, "b": 3.912, "c": 6.008, "beta": 106.37}, "sites": [["Cu", "4i", 0.0542, 0, 0.405], ["Cu", "4i", 0.2666, 0, 0.8222], ["Cu", "4i", 0.3893, 0, 0.1337], ["Te", "4i", 0.3752, 0, 0.6823], ["S", "4i", 0.0572, 0, 0.7924], ["S", "4i", 0.2892, 0, 0.2484]], "relaxed_in": "r²SCAN", "starting_structure": "a calculated one from the Alexandria database"}, "values": {"sites": {"Cu1": {"Vzz_1e21_V_per_m2": 3.53, "asymmetry": 0.74, "Vzz_axis": "along b", "isotope": "63Cu", "quadrupole_coupling_size_MHz": 18.8, "highest_NQR_line_MHz": 10.2}, "Cu2": {"Vzz_1e21_V_per_m2": 5.71, "asymmetry": 0.76, "Vzz_axis": "along c", "isotope": "63Cu", "quadrupole_coupling_size_MHz": 30.4, "highest_NQR_line_MHz": 16.6}, "Cu3": {"Vzz_1e21_V_per_m2": 9.05, "asymmetry": 0.19, "Vzz_axis": "at 82° to its shortest bond (to S)", "isotope": "63Cu", "quadrupole_coupling_size_MHz": 48.1, "highest_NQR_line_MHz": 24.2}, "Te": {"Vzz_1e21_V_per_m2": 54.8, "asymmetry": 0.15}, "S1": {"Vzz_1e21_V_per_m2": -3.51, "asymmetry": 0.38, "isotope": "33S", "quadrupole_coupling_size_MHz": 5.88, "highest_NQR_line_MHz": 3.01}, "S2": {"Vzz_1e21_V_per_m2": 11.5, "asymmetry": 0.16, "isotope": "33S", "quadrupole_coupling_size_MHz": 19.2, "highest_NQR_line_MHz": 9.66}}}, "ground_state": {"method": "r²SCAN", "program": "dft", "energy_above_hull_meV_per_atom": 70, "magnetic_order": "none"}, "notes_on_the_results": {"notes": ["By Löwdin's projections, Cu1's d orbitals hold 9.70 electrons, and dxy + dx²−y² − (dxz + dyz)/2 − dz² is −0.03, with z along the axis of Vzz; Cu2's d orbitals hold 9.72 electrons, and dxy + dx²−y² − (dxz + dyz)/2 − dz² is +0.01, with z along the axis of Vzz; Cu3's d orbitals hold 9.68 electrons, and dxy + dx²−y² − (dxz + dyz)/2 − dz² is +0.04, with z along the axis of Vzz. These counts move charge from anions to cations, so they compare only between sites with like neighbours, and to about 0.03 electron. A positive imbalance makes Vzz more positive, but uneven p orbitals, which aren't counted, often outweigh it.", "At Te, S1 and S2, a coarser mesh of k-points may change the gradient by up to a quarter, or by 0.04 × 10²¹ V/m² where it is small."]}, "run_times": {"this_property": ["r²SCAN single point with electric field gradients, 2 runs (12 atoms): 18 s (405 k-points) and 28 s (972 k-points) on 16 vCPUs (AMD EPYC).", "r²SCAN single point (12 atoms, 405 k-points): 19 s on 16 vCPUs (AMD EPYC).", "Together these used 17 vCPU-minutes."]}}